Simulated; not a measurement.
{"formula": "KI2Br6", "space_group": "C2/c", "property": "relaxed structure and formation energy", "method": {"name": "r²SCAN+rVV10", "program": "dft"}, "notes": ["The values with spin–orbit coupling rest on a further run, with no atom moved. All the others leave it out.", "The hull is built from a list of measured and predicted phases of these elements, in the same method. Most of those were relaxed by a learned potential and then loosely by DFT, which in a few left the potential's cell as it was.", "The states at the Fermi level are averaged over about 0.1 eV.", "A label such as Br1 counts that element's sites, in the structure's order.", "The formation energy is relative to bcc K, solid I₂ and solid Br₂."], "caution": "Some of these results are doubtful; see the notes after them.", "values": {"formation_energy_eV_per_atom": -0.426, "energy_above_hull_meV_per_atom": 70, "cohesive_energy_eV_per_atom": 1.84, "band_gap_eV": 0.0, "states_at_fermi_level_per_eV_per_atom": 0.27, "unenhanced_sommerfeld_coefficient_mJ_per_K2_per_mol_of_atoms": 0.64, "density_g_per_cm3": 3.88, "volume_Å3_per_atom": 36.75, "magnetic_order": "none", "formation_energy_with_spin_orbit_eV_per_atom": -0.43, "band_gap_with_spin_orbit_eV": 0.0, "states_at_fermi_level_with_spin_orbit_per_eV_per_atom": 0.29, "dimensions_of_bonding": 3, "is_polar": false, "nearest_neighbours_Å": {"Br–Br": 2.58, "I–Br": 2.64, "K–Br": 3.39}, "neighbours": {"K": "8 Br (4 at 3.39, 2 at 3.56 and 2 at 3.70 Å) [2 more Br at 4.37 Å]", "I": "3 Br (1 at 2.64, 1 at 2.69 and 1 at 2.93 Å)", "Br1": "1 I at 2.69 Å and 1 K at 3.39 Å", "Br2": "1 Br at 2.58 Å, 1 I at 2.93 Å (Br–Br–I 176°) and 1 K at 3.39 Å", "Br3": "1 I at 2.64 Å and 2 K at 3.56 and 3.70 Å"}, "lowest_mixture_of_other_formulas": [{"formula": "KIBr4", "space_group": "P2_1/c", "share_of_atoms": 0.667, "formation_energy_eV_per_atom": -0.717, "structure_is_by_analogy": true}, {"formula": "IBr3", "space_group": "P-1", "share_of_atoms": 0.222, "formation_energy_eV_per_atom": -0.043, "structure_is_by_analogy": true}, {"formula": "IBr", "space_group": "Cmcm", "share_of_atoms": 0.111, "formation_energy_eV_per_atom": -0.07, "structure_is_from": "the Materials Project"}], "energy_above_that_mixture_meV_per_atom": 70}, "structure": {"cell": {"a": 11.568, "b": 14.893, "c": 8.057, "beta": 107.62}, "sites": [["K", "4e", 0, 0.2077, 0.25], ["I", "8f", 0.1565, 0.5668, 0.1553], ["Br", "8f", -0.1136, 0.3899, 0.399], ["Br", "8f", 0.1059, -0.0226, 0.5996], ["Br", "8f", 0.3274, 0.2431, 0.3122]], "relaxed_in": "r²SCAN+rVV10", "before_relaxation": {"source": "a calculated one from the Alexandria database", "space_group": "C2/c", "cell": {"a": 12.843, "b": 15.69, "c": 9.097, "beta": 115.23}, "sites": [["K", "4e", 0, 0.1473, 0.25], ["I", "8f", 0.1591, 0.4355, 0.1639], ["Br", "8f", 0.1025, 0.3981, 0.6017], ["Br", "8f", 0.1087, 0.018, 0.6022], ["Br", "8f", 0.2043, 0.2691, 0.2154]]}}, "notes_on_the_results": {"notes": ["DFT reaches this structure both by itself and after a learned potential has taken the relaxation's first steps. No distortion of lower symmetry was looked for, except any that an order of spins or orbitals brings, so the crystal may be unstable against one.", "The crystal's relaxation moved far from the starting structure.", "No lower state came from starting with parallel or opposed spins.", "It has no gap, as the valence and conduction bands overlap, by at least 0.68 eV.", "With spin–orbit coupling it has no gap, as the valence and conduction bands overlap by at least 0.61 eV. Without it there is none, as they overlap by at least 0.68 eV. The two overlaps come from different k-points, so a change in them needn't all be the coupling's.", "In our runs, under 1% of the halogen-rich crystals that began from a measured structure were metals without moments. So the real crystal may distort, split its valences or take moments, and have a gap, though HSE06 seldom opened one in such a metal's own structure."], "on_the_method": {"known_error": "On compounds with a large volume per atom in our tests, it missed measured formation enthalpies by 0.06 eV per atom and volumes by 1.7% on average. Its competing phases and elements may have used any of our builds. Put on one zero, their energies agreed within 0.13 meV per atom in nine of ten, but about one magnetic run in fifty ended in another state."}}, "run_times": {"relaxation_and_ground_state": ["The learned potential PET-MAD, first guess at the structure, which DFT may not use (18 atoms): 14 s on 4 vCPUs (AMD EPYC).", "r²SCAN+rVV10 single point, 11 runs: from 4 s (18 atoms, 36 k-points, light settings) to 14 s (36 atoms, 16 k-points, spin-polarised, light settings) on 16 vCPUs, summing to 93 s.", "r²SCAN+rVV10 relaxation, 5 runs (18 atoms): from 4 s (24 k-points, 2 steps) to 66 s (150 k-points, 6 steps) on 16 vCPUs, summing to 2.5 min.", "r²SCAN+rVV10 single point with band energies, 3 runs (18 atoms, 80 k-points): from 8 s (bands at 15 k-points) to 15 s (bands at 117 k-points) on 16 vCPUs (AMD EPYC), summing to 37 s.", "r²SCAN+rVV10 single point with density of states (18 atoms, 36 k-points, 288-point k-mesh for the density of states): 11 s on 16 vCPUs (AMD EPYC).", "r²SCAN+rVV10+SOC single point with density of states (18 atoms, 36 k-points, 288-point k-mesh for the density of states): 50 s on 16 vCPUs (AMD EPYC).", "r²SCAN+rVV10+SOC single point with band energies (18 atoms, 36 k-points, bands at 11 k-points): 22 s on 16 vCPUs (AMD EPYC).", "Together these used 97 vCPU-minutes."]}}